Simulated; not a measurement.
{"formula": "CoAl4", "space_group": "Cmmm", "property": "optical response and colour of a metal", "method": {"name": "r²SCAN", "program": "dft", "known_error": "In our tests on 21 metals, its reflectance near 633 nm missed the measured one by 4 percentage points in the median, but by 19 to 28 in copper, TiN and AuAl₂, and in an earlier test by 38 in VN."}, "notes": ["The spectrum is that of independent particles, without local fields or spin–orbit coupling. The free electrons' damping isn't calculated, but taken as 0.1 eV. The transitions between bands are smeared by 0.1 eV, and their lifetimes, which would smooth peaks and dips, are left out.", "A reflectance is a flat surface's at normal incidence, and the colour is that of its mirror reflection in daylight. They and ε are means over polarisations. The film is free-standing and has that mean ε, and the sunlight is AM1.5G. The sphere is far smaller than the wavelength, and a value for a range is a mean over photon energy. The dip is the lowest clear local minimum from 390 to 750 nm, and its place is only rough.", "The lowest plasmon is taken as the first energy at which ε₁ rises through zero with an ε₂ under 2, or under 5 if that zero is sharp. The strongest peak of energy loss can lie far higher. Over 8 eV ε₁ often grazes zero, so the plasmon can be many eV wide, and another zero could have counted. Its energy hasn't been tested against measurement.", "The remaining notes are on the crystal's structure and ground state.", "r²SCAN puts the magnetic metals Cr, Fe and Co too low in energy beside many of their compounds, so one that has been made can seem unstable, most of all where that element is among its competing phases."], "structure": {"cell": {"a": 4.012, "b": 8.909, "c": 4.178}, "sites": [["Co", "2a", 0, 0, 0], ["Al", "4i", 0, 0.3522, 0], ["Al", "4j", 0, 0.1422, 0.5]], "relaxed_in": "r²SCAN", "starting_structure": "a calculated one from the Alexandria database"}, "values": {"unscreened_plasma_energy_of_free_electrons_eV": 4.72, "least_unscreened_plasma_energy_over_polarisations_eV": 3.73, "polarisation_of_plasmon_and_onset": "along a", "lowest_plasmon_eV": 17.1, "interband_onset_eV": null, "reflectance_percent": {"450 nm": 55, "550 nm": 59, "633 nm": 62, "650 nm": 62}, "permittivity_at_633_nm": {"ε1": -1.6, "ε2": 34}, "dip_in_reflectance": {"wavelength_nm": 420, "reflectance_percent": 53}, "interband_ε2": {"0.5 eV": 16, "0.75 eV": 33, "1 eV": 33, "1.25 eV": 23, "1.5 eV": 31, "2 eV": 32, "3 eV": 20, "5 eV": 8.4}, "plasmonic_quality_−ε1/ε2_at_633_nm": 0.05, "colour_CIELAB": {"L*": 81, "a*": 1, "b*": 4, "C*": 4}, "sunlight_absorbed_by_an_opaque_piece_percent": 41, "daylight_through_a_10_nm_film_percent": 16, "width_of_hyperbolic_range_eV": 0.0, "absorption_of_a_small_sphere_in_water_um2_per_um3": {"400 to 700 nm": 11, "700 to 1350 nm": 3.8}, "mean_interband_ε2_from_800_to_2500_nm": 28}, "ground_state": {"method": "r²SCAN", "program": "dft", "energy_above_hull_meV_per_atom": 72, "magnetic_order": "none"}, "notes_on_the_results": {"notes": ["The free electrons' plasma energy is 4.72 eV (5.8 along a, 3.7 along b and 4.4 along c). The plasmon is given for light polarised along a, where the crystal conducts best. That polarisation's ε₁ first rises through zero at 1.39 eV, but with an ε₂ of 18 that is too damped to count as a plasmon. The lowest zero that is sharp, or has little loss, is the plasmon at 17.10 eV.", "Up to 8 eV, the mean ε₂ of the transitions between bands has local peaks of 37 at 0.9 eV and 39 at 1.8 eV. For light polarised along a, the ε₂ of the transitions between bands is already over 1 at 0.3 eV, the lowest energy that is looked at, so no onset is given. A clear window, in which it stays under 1 just above the plasmon, is looked for only where the plasmon lies under 5 eV.", "At 633 nm, by axis, ε is 2.7 + 23i along a, −2.1 + 38i along b and −5.4 + 42i along c. Depending on the polarisation, it reflects 54% along a, 64% along b and 67% along c, a contrast of 12 points by the unrounded values.", "The absorption of a small sphere of it in water has no strong, clear peak between 0.5 and 5 eV, but rises to 48 μm² per μm³ by 5 eV. The sphere's plasmon needs ε₁ near −3.5 and a small ε₂.", "From 1.87 eV to 3.78 eV, ε₁ is negative for one polarisation and positive for another, and that is the widest of several such stretches. But to count as hyperbolic it has to be larger in size than ε₂ in both, and no such range is 0.05 eV wide. Within that stretch it comes nearest at 3.12 eV, where ε is 3.5 + 20i along a, 4.1 + 20i along b and −5.9 + 22i along c."]}, "run_times": {"this_property": ["r²SCAN single point with independent-particle optics (5 atoms, 864 k-points, 29 empty bands): 3.5 min on 4 vCPUs (AMD EPYC)."]}}